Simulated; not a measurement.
{"formula": "CaFe2Al", "space_group": "Pmma", "property": "relaxed structure and formation energy", "method": {"name": "r²SCAN", "program": "dft", "known_error": "On magnetic metals in our tests, it missed measured formation enthalpies by 0.08 eV per atom and volumes by 2% on average. Its competing phases and elements may have used any of our builds. Put on one zero, their energies agreed within 0.13 meV per atom in nine of ten, but about one magnetic run in fifty ended in another state."}, "notes": ["A learned potential took the relaxation's first steps, and DFT finished it. No distortion of lower symmetry was looked for, except any that an order of spins or orbitals brings, so the crystal may be unstable against one.", "The hull is built from a list of measured and predicted phases of these elements, in the same method. Most of those were relaxed by a learned potential and then loosely by DFT, which in a few left the potential's cell as it was.", "In our tests the cohesive energies of 22 transition metals missed by 0.4 eV per atom on average, and a compound carries its elements' errors in proportion.", "The states at the Fermi level are averaged over about 0.1 eV.", "A label such as Fe1 counts that element's sites, in the structure's order.", "The formation energy is relative to fcc Ca, ferromagnetic bcc Fe and fcc Al.", "Our list of phases has no other structure of this formula, so none was compared.", "r²SCAN puts the magnetic metals Cr, Fe and Co too low in energy beside many of their compounds, so one that has been made can seem unstable, most of all where that element is among its competing phases. In our tests, the formation energies of CoSb, Co₂P, Zr₂Co, HfCo₂, FeGe, FeSi and Cr₃Si lay about 0.1 to 0.2 eV per atom above measured ones, but those of Pt's alloys with Cr or Fe (CrPt₃, FePt, FePt₃ and Fe₃Pt) lay about as far below.", "r²SCAN can give a metal moments that are too large, or that the real one lacks, and can choose the wrong order."], "values": {"formation_energy_eV_per_atom": -0.04, "energy_above_hull_meV_per_atom": 142, "cohesive_energy_eV_per_atom": 3.79, "band_gap_eV": 0.0, "states_at_fermi_level_per_eV_per_atom": 0.59, "unenhanced_sommerfeld_coefficient_mJ_per_K2_per_mol_of_atoms": 1.39, "density_g_per_cm3": 4.05, "volume_Å3_per_atom": 18.32, "magnetic_order": "ferromagnetic", "kind_of_order_is_decided_in_this_method": true, "net_moment_μB_per_formula_unit": 4.66, "dimensions_of_bonding": 3, "is_polar": false, "nearest_neighbours_Å": {"Fe–Fe": 2.45, "Fe–Al": 2.53, "Ca–Fe": 2.94}, "neighbours": {"Ca": "7 Fe (1 at 2.94, 2 at 3.07 and 4 at 3.29 Å), 6 Al (4 at 3.26 and 2 at 3.28 Å) and 2 Ca at 3.65 Å", "Fe1": "6 Fe (4 at 2.45 and 2 at 2.59 Å), 2 Al at 2.58 Å and 4 Ca at 3.29 Å [icosahedron]", "Fe2": "6 Fe (4 at 2.45 and 2 at 2.90 Å), 2 Al at 2.53 Å and 3 Ca (1 at 2.94 and 2 at 3.07 Å)", "Al": "4 Fe (2 at 2.53 and 2 at 2.58 Å) and 6 Ca (4 at 3.26 and 2 at 3.28 Å)"}, "shortest_distances_of_other_pairs_Å": {"Al–Al": 3.72}, "lowest_mixture_of_other_formulas": [{"formula": "Fe3Al", "space_group": "R-3m", "share_of_atoms": 0.562, "formation_energy_eV_per_atom": -0.188, "structure_is_from": "our own calculations"}, {"formula": "Ca8Al3", "space_group": "P-1", "share_of_atoms": 0.344, "formation_energy_eV_per_atom": -0.185, "structure_is_from": "the Materials Project"}, {"formula": "Fe5Al", "space_group": "C2/m", "share_of_atoms": 0.094, "formation_energy_eV_per_atom": -0.138, "structure_is_by_analogy": true}], "energy_above_that_mixture_meV_per_atom": 142}, "structure": {"cell": {"a": 5.186, "b": 3.956, "c": 7.146}, "sites": [["Ca", "2e", 0.25, 0, 0.3202], ["Fe", "2b", 0, 0.5, 0], ["Fe", "2e", 0.25, 0, 0.9086], ["Al", "2f", 0.25, 0.5, 0.6871]], "relaxed_in": "r²SCAN", "before_relaxation": {"source": "a calculated one from the Alexandria database", "space_group": "Pmma", "cell": {"a": 5.012, "b": 3.974, "c": 7.095}, "sites": [["Ca", "2e", 0.25, 0, 0.3192], ["Fe", "2b", 0, 0.5, 0], ["Fe", "2e", 0.25, 0, 0.9129], ["Al", "2f", 0.25, 0.5, 0.6873]]}}, "run_times": {"relaxation_and_ground_state": ["The learned potential PET-OMat, first guess at the structure, which DFT may not use (8 atoms): 10 s on 4 vCPUs (AMD EPYC).", "r²SCAN single point, 9 runs (8 atoms): from 6 s (224 k-points, light settings) to 42 s (224 k-points, spin-polarised, light settings) on 4 vCPUs, summing to 3.3 min.", "r²SCAN single point, 17 runs (spin-polarised): from 6 s (16 atoms, 120 k-points, light settings) to 36 s (16 atoms, 128 k-points, light settings) on 16 vCPUs, summing to 3.8 min.", "r²SCAN relaxation, 5 runs (spin-polarised): from 13 s (8 atoms, 280 k-points, 9 steps) to 38 s (8 atoms, 630 k-points, 4 steps) on 16 vCPUs, summing to 2.1 min.", "r²SCAN single point with band energies (8 atoms, 660 k-points, bands at 282 k-points, spin-polarised): 25 s on 16 vCPUs (Intel Xeon).", "Together these used 1.9 vCPU-hours."]}}